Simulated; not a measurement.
{"step": "MoO(OH)Br2* → MoO2Br2* + H*", "face": "hexagonal MoSi₂(10-11)", "about": "Part of a network of reactions for the thermal atomic layer deposition of MoSi2 on itself. The slab was cut from the crystal at rev-vdW-DF2's lattice (a = 4.612, c = 6.600 Å), and is 6.8 Å thick, with its lowest 45% of atoms held and Si outermost. In rev-vdW-DF2 it had the lowest surface energy, by only 0.7%, of 24 endings of 6 low-index faces that aren't polar, each in its smallest cell, at chemical potentials midway between those of the film's equilibria with its two neighbouring solids. In rev-vdW-DF2's tests of this slab with Cl, CO and an adatom, a finer k-mesh than the energies' moved an energy of adsorption by up to 0.02 eV (1.5%), a wider cell (where the site was the same) by 0.02 eV (1.3%), and more held layers by 0.03 eV (2.0%), where the percentages are of those energies' mean size. The solid MoSi2 of a cycle's reactions is the usual form, against which this one's static energy is +0.028 eV an atom in rev-vdW-DF2. The film is taken to be this form of the crystal, though it may grow in another, or be amorphous.", "method": "Plane-wave PAW DFT in our DFT code. rev-vdW-DF2 made the structures and vibrations, from starts that learned potentials proposed, and r²SCAN+rVV10, optB88-vdW and RPBE are single points on those structures. optB88-vdW is close kin to rev-vdW-DF2, so their agreement shows little, and RPBE has no dispersion, so it binds large fragments too weakly. A star marks what is adsorbed. Each fragment is alone in its cell on a clean face, where a film that grows is crowded and rough. Energies are electronic, with no zero-point energy unless they say so. The slab is Mo18Si42, with its lowest 27 atoms held, in a cell of 1.07 nm² by 22.5 Å, with a dipole correction. Its k-mesh is 2×2 shifted for structures and 3×3 for energies, which are extrapolated from a Gaussian smearing of 0.2 eV. Each energy had a search for lower electronic states. rev-vdW-DF2's also tested for a magnet, and the other methods have spin only where it found one. Wavenumbers are with the slab held still, so by the reduced mass the stretch of a bond to one of its atoms is too low, by up to about half where that atom is much the lighter. Reactants and products are each at their lowest found, and apart, from runs that aren't among those timed here. For a metal complex that any cycle doses, a whole silane, H2, O2, O3 and N2O, that is only among the forms in which it lands from the gas. Atoms count as bonded within 1.22 times the sum of their covalent radii plus 0.1 Å, and hollows of different stacking aren't told apart.", "search": "The learned potential PET-MAD began 18 scans and 40 guesses with the bonds half made, and refined the lowest, which it also tried at 24 other places. Another learned potential climbed from 32 copies of the lowest tops. DFT tried 1 of the lowest paths, and a lower one may exist. Moves between sites and conformers are taken to be faster than the step. One calculator jumped between all these structures, which is the likely cause of any warning on its trajectory's energy.", "known_errors": ["Against 15 barriers of small molecules on Ru, Rh, Ir and NiAl, derived from measurements (three are those of functionals that match molecular beams, one of them RPBE), the mean absolute error was 0.41 eV (46% of the mean size) in rev-vdW-DF2, 0.50 (55%) in r²SCAN+rVV10, 0.35 (39%) in optB88-vdW and 0.16 (18%) in RPBE. On average rev-vdW-DF2 put the 7 from the gas 0.56 eV (77%) too low, the 5 splittings on the surface 0.29 eV (31%) too low and the 3 recombinations 0.28 eV (22%) too high. In rev-vdW-DF2, 29 differences between them of over 0.2 eV (0.87 on average) were 58% off, and 86% had the right sign. So rev-vdW-DF2 missed our pass mark (0.2 eV and 25%, with differences under 50% off and 85% right in sign). RPBE met it. Trends between faces are barely tested. No measured case had a halogen, a precursor or a large ligand, or was on Mo or a silicide.", "In all 26 whole reactions that were checked against tabulated enthalpies (of metal halides, carbonyls and RuO₄), all four methods put the way from the gaseous precursor to the film too far uphill, by a mean 1.6 to 1.9 eV a molecule (47% to 57% of the mean size). Their spread doesn't show this error, and how it's shared among the steps is unknown.", "A random 162 steps were searched again on PET-MAD alone, about three times as hard and from another seed. In rev-vdW-DF2 its top was over 0.1 eV lower (about 14% of a typical barrier) in 24, and that much higher in 11. Only 10 of the lower ones were converged saddles that lead to the products, and those were at most 0.5 eV lower.", "As a test of the program alone, VASP made r²SCAN+rVV10 single points on the same structures for 1099 steps of smaller fragments without spin. Its barriers differed from our DFT code's by a mean 0.004 eV (0.6% of their mean size), and by at most 0.03."], "outcome": "The top is a saddle that was converged on DFT's forces, with a negative curvature along its mode. DFT relaxations from its two sides gave the structures before and after it. Those could stop at 0.05 eV/Å, so either may be a shelf and no true minimum.", "top_above_the_reactants_eV": {"rev-vdW-DF2": 0.65, "r²SCAN+rVV10": 0.61, "optB88-vdW": 0.75, "RPBE": 0.78, "range": "0.17 eV, 24% of their mean size (0.14 eV without RPBE)"}, "reaction_energy_eV": {"rev-vdW-DF2": -0.7, "r²SCAN+rVV10": -0.76, "optB88-vdW": -0.67, "RPBE": -0.59, "range": "0.17 eV, 25% of their mean size (0.09 eV without RPBE)", "signs": "agree"}, "rates": {"about": "By transition-state theory, at kT/h over the highest in free energy of the top and the two sides, with no tunnelling, diffusion or count of equivalent paths. Where two fragments meet, a constant is per site, and is to be multiplied by both coverages. The adsorbate's atoms vibrate harmonically on a rigid slab, with imaginary modes and those under 50 cm⁻¹ raised to that, which understates the entropy of what is loosely bound.", "°C": [200, 300, 400], "forward": {"rev-vdW-DF2_zero_point_change_to_the_top_eV": -0.18, "rev-vdW-DF2_prefactor_over_the_top_at_300_°C_per_s": "5.0e+12", "log10_rate_constant_per_s": {"rev-vdW-DF2": [7.6, 8.5, 9.2], "r²SCAN+rVV10": [8.1, 8.9, 9.5], "optB88-vdW": [6.5, 7.7, 8.4], "RPBE": [6.3, 7.4, 8.3], "range": [1.8, 1.5, 1.2], "range_without_RPBE": [1.6, 1.2, 1.1]}}, "backward": {"rev-vdW-DF2_zero_point_change_to_the_top_eV": -0.08, "rev-vdW-DF2_prefactor_over_the_top_at_300_°C_per_s": "1.2e+13", "log10_rate_constant_per_s": {"rev-vdW-DF2": [-0.5, 1.9, 3.6], "r²SCAN+rVV10": [-0.7, 1.8, 3.5], "optB88-vdW": [-1.3, 1.3, 3.1], "RPBE": [-0.7, 1.8, 3.5], "range": [0.8, 0.6, 0.5], "range_without_RPBE": [0.8, 0.6, 0.5]}}}, "in_rev-vdW-DF2": {"apart": {"MoO(OH)Br2*": "Mo to 2 Mo and 2 Si; Br to 1 Si; O to 1 Si; O to 1 Mo and 1 Si", "MoO2Br2*": "Mo to 2 Mo and 3 Si; Br to 1 Si; O to 1 Mo and 1 Si; O to 1 Si", "H*": "H to 1 Mo and 1 Si"}, "along_the_path": {"before": {"eV_against_the_top_on_the_structures_mesh": -0.65, "parting_O4–H5_Å": 0.98, "bonded": "Mo to 2 Mo and 2 Si; Br to 1 Si; O to 1 Si; O to 1 Mo and 1 Si"}, "top": {"eV_against_the_top_on_the_structures_mesh": 0.0, "parting_O4–H5_Å": 1.36, "bonded": "Mo to 2 Mo and 3 Si; Br to 1 Si; O to 1 Si; H to 1 Si; O to 1 Mo and 1 Si"}, "after": {"eV_against_the_top_on_the_structures_mesh": -0.91, "parting_O4–H5_Å": 2.5, "bonded": "Mo to 2 Mo and 3 Si; Br to 1 Si; O to 1 Si; H to 2 Si; O to 1 Mo and 1 Si"}}, "at_the_top": {"bonds_to_the_slab_Å": {"Mo1–Si(s)": [2.51, 2.82, 3.16], "Mo1–Mo(s)": [2.9, 2.91], "Br3–Si(s)": [2.35], "O4–Si(s)": [1.73], "H5–Si(s)": [1.83], "O6–Si(s)": [1.73], "O6–Mo(s)": [2.17]}, "own_bonds_Å": {"Mo1–Br2": 2.48, "Mo1–Br3": 2.79, "Mo1–O4": 2.05, "Mo1–O6": 1.99}, "bader_charge_e": -2.24, "bader_charges_e": {"Mo1": 1.25, "Br2": -0.44, "Br3": -0.54, "O4": -1.29, "H5": 0.12, "O6": -1.33}, "work_function_eV": {"clean": 5.07, "with_it": 4.99}, "d_band_centre_of_the_bonded_atoms_when_clean_eV": -0.19, "moment_of_the_cell_μB": 0.28, "largest_move_of_a_slab_atom_Å": 0.48, "wavenumbers_cm-1": "1380i 43 45 68 89 105 141 178 183 249 263 322 371 466 532 613 632 1133", "structure_Å": "Mo1 0.00 0.00 0.94; Br2 0.49 1.68 2.68; Br3 2.06 -1.48 2.11; O4 -0.89 -1.85 0.93; H5 -0.18 -2.99 0.76; O6 -1.78 0.80 0.53; Mo(s) 0.49 -0.95 -1.75; Mo(s) -0.87 1.85 -1.14; Si(s) 1.58 1.32 -0.50; Si(s) -1.72 -2.19 -0.56; Si(s) 2.39 -1.01 -0.17; Si(s) -0.48 -4.66 0.05; Si(s) -3.39 0.36 0.10"}}, "run_times": ["a search for a fragment's poses with the learned potential PET-MAD (66 atoms): 742 s on 16 vCPUs (AMD EPYC).", "a search for a step's saddles with the learned potential PET-MAD (66 atoms): 545 s on 16 vCPUs (AMD EPYC).", "rev-vdW-DF2 search for a saddle and its ends in our DFT code, with the learned potential PET-MAD choosing the steps (66 atoms): 484 s on 16 vCPUs (AMD EPYC).", "rev-vdW-DF2 relaxation of a slab in our DFT code (60 atoms): 35 s on 16 vCPUs (Intel Xeon).", "rev-vdW-DF2 single point on a slab in our DFT code, with a search for lower electronic states, 3 runs (60 to 66 atoms): 17 to 224 s each on 16 vCPUs (AMD EPYC, Intel Xeon).", "r²SCAN+rVV10 single point on a slab in our DFT code, with a search for lower electronic states, 2 runs (60 to 66 atoms): 61 to 140 s each on 16 vCPUs (AMD EPYC).", "optB88-vdW single point on a slab in our DFT code, with a search for lower electronic states, 2 runs (60 to 66 atoms): 101 to 141 s each on 16 vCPUs (AMD EPYC, Intel Xeon).", "RPBE single point on a slab in our DFT code, with a search for lower electronic states, 2 runs (60 to 66 atoms): 34 to 89 s each on 16 vCPUs (AMD EPYC, Intel Xeon).", "searches for saddles and their ends with a learned potential, and not DFT (66 atoms): 27 s on one shared H100.", "rev-vdW-DF2 force constants of an adsorbate by finite differences in our DFT code (66 atoms): 954 s on 16 vCPUs (Intel Xeon)."]}